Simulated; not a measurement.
{"material": "amorphous SiO₂/largely crystalline HfO₂ with an oxide layer of 50% La and 50% Th", "family": "dipole layers between amorphous silica and largely crystalline hafnia", "design": {"dopant": "Th", "codopant": "La", "share": 50}, "added_cations_1e14_per_cm2": {"La": 3.63, "Th": 3.63}, "method": "Learned potentials made this structure. NEP89 quenched the two films, and PET-MAD relaxed them, and then, with every mass set to 25 u, melted the middle of the stack at 5000 K, held it at 3200 K for 4.5 ps, cooled it to 1400 K in 9 ps and then to 100 K, and relaxed it. r²SCAN at 500 eV (PAW, Γ point, dipole correction) then relaxed it for up to 12 steps, towards 0.12 eV/Å. Atoms tagged 0 stayed where the potentials put them, and those tagged 2 moved as one body. The undoped stacks' and crystalline oxides' values were calculated beforehand in the DFT code, with the same PAW files. A threshold shift is the vacuum step of a blank, which is the same stack with a layer of HfO₂, less this stack's.", "check_against_measurements": "This method missed its check: for six elements, differences between mean shifts were 0.32 V off, where 0.25 was allowed and predicting no change gives 0.44. That supports a large change's direction, and not its size. The other quantities are unchecked. No measured shift was compared for Th.", "limits": "There is no silicon channel, gate metal or fixed charge, and the layer was put at the interface by hand. The potentials have no explicit long-range electrostatics. PET-MAD's energies favour large dipoles more than r²SCAN's do, so it probably exaggerates differences between layers. The slab's free faces can set its gap. The melt's height is fixed by an assumed volume for each oxide, which the added thickness mostly repeats.", "note": "This is one small glass. Its step scatters from glass to glass by 0.6 to 1.2 V, depending on the layer, so only the mean of many is a prediction. A state's shares are as the DFT code divides it among the atoms, and another division would give other shares.", "zero_of_the_shifts": "The blank only adds HfO₂ to HfO₂, which should shift nothing, yet its vacuum step lies 0.26 ± 0.05 V from that of the stack with no layer, for an unknown cause. So the zero of these shifts is unsure by about that much, and those from the blank were mostly more negative than the measured ones.", "threshold_shift_of_all_cells_V": {"mean": -0.472, "standard_error": 0.069, "cells": 128, "mean_from_the_stack_with_no_layer": -0.207}, "r2SCAN": {"vacuum_step_hafnia_less_silica_eV": -0.805, "slab_gap_eV": 4.38, "highest_filled_state_shares": {"O": 0.86, "Si": 0.0, "Hf": 0.01, "La": 0.07, "Th": 0.05}, "lowest_empty_state_shares": {"O": 0.38, "Si": 0.0, "Hf": 0.49, "La": 0.12, "Th": 0.01}, "threshold_shift_V": -1.194, "largest_force_left_eV_per_angstrom": 0.107, "dopants": {"La": {"effective_coordination_number": 5.04, "oxygen_bond_angstrom": 2.389, "share_of_its_oxygens_on_Si": 0.22, "share_of_its_oxygens_on_Hf": 0.67}, "Th": {"effective_coordination_number": 5.02, "oxygen_bond_angstrom": 2.301, "share_of_its_oxygens_on_Si": 0.3, "share_of_its_oxygens_on_Hf": 0.45}}, "Si_O_Si_bridges": 44, "oxygens_on_one_Si": 8, "O_O_bonds": 0}, "HSE06_on_that_structure": {"vacuum_step_hafnia_less_silica_eV": -0.866, "slab_gap_eV": 5.428}, "structure_from_the_learned_potentials": {"cell_angstrom": [10.5, 10.5, 29.0], "elements": "O O O O Si O O Si O O O Si O O Si O O Si O O O O O O O O O O Si O Si O Si O O Si O Si O O O O Si O Si O O Si O O Si Si Si O O Si O O O O O Si Si O Si Si O Si Si Si O O O O O O O O O O O Hf Hf O Hf Hf O O O O O O O O O O O O O Hf O Hf O Hf O O O Hf O O O O Hf O O O O O Hf O Hf O Hf Hf Hf Hf Hf Hf Hf Hf O O O Hf Hf O O Hf O O O Hf O Hf O O La Th O O O Th La O O Th O O O O O O Th La La O", "tags": "1011110101001111001100110100100110001000100101010101011100000001010010011121111122212121112221212222221212111222111122121121111121221222222211121111111111111111111111", "positions_angstrom": [[1.049, 2.074, 9.594], [8.316, 8.392, 5.27], [4.934, 3.471, 16.304], [2.688, 0.765, 11.715], [3.644, 2.03, 11.393], [6.868, 6.349, 10.39], [6.318, 6.711, 5.091], [6.132, 3.115, 12.487], [1.421, 1.264, 5.345], [6.733, 0.634, 9.849], [6.534, 1.057, 5.77], [5.37, 5.598, 5.783], [4.749, 9.467, 10.158], [4.519, 5.237, 9.46], [9.737, 7.031, 13.352], [2.918, 3.427, 11.643], [9.181, 1.003, 5.411], [1.27, 0.757, 8.642], [7.732, 10.435, 12.202], [9.307, 1.222, 10.595], [0.269, 9.429, 5.546], [5.67, 9.144, 5.578], [1.688, 6.956, 20.108], [3.34, 7.466, 8.981], [2.613, 5.385, 7.386], [5.64, 4.55, 11.836], [7.86, 4.992, 7.947], [8.038, 2.604, 7.128], [5.418, 5.714, 10.741], [3.978, 0.631, 5.546], [2.709, 4.539, 6.002], [9.366, 6.223, 9.835], [3.825, 8.156, 10.375], [3.137, 3.019, 6.299], [5.168, 0.045, 7.843], [8.206, 8.943, 8.17], [1.308, 10.046, 9.715], [0.126, 0.5, 5.928], [1.202, 4.577, 5.409], [2.591, 0.856, 7.715], [4.906, 2.014, 12.465], [9.595, 8.329, 7.591], [6.825, 8.054, 5.852], [4.653, 7.082, 11.296], [2.78, 1.459, 6.214], [4.308, 1.62, 9.927], [8.992, 4.563, 5.608], [8.268, 7.151, 10.549], [10.44, 6.802, 5.617], [7.312, 2.526, 11.547], [10.389, 5.257, 6.09], [1.711, 10.046, 11.31], [3.793, 6.082, 8.227], [0.688, 9.875, 12.514], [9.416, 3.633, 9.659], [7.753, 1.045, 11.035], [3.939, 5.173, 5.114], [8.042, 10.459, 7.604], [7.034, 8.044, 7.481], [0.086, 0.824, 7.541], [4.993, 6.322, 7.183], [9.786, 8.22, 5.976], [7.77, 4.099, 6.598], [8.173, 8.601, 9.77], [9.235, 4.966, 8.817], [5.206, 0.36, 9.423], [6.305, 4.276, 5.939], [5.329, 0.082, 6.22], [10.272, 2.556, 10.514], [7.97, 1.132, 6.493], [10.423, 5.112, 7.725], [2.608, 8.632, 11.346], [9.64, 6.948, 20.209], [9.746, 3.49, 20.24], [5.585, 6.98, 23.855], [3.065, 6.101, 13.524], [7.027, 2.972, 19.459], [9.133, 3.895, 16.237], [4.435, 1.151, 17.823], [6.675, 7.024, 14.473], [8.347, 1.728, 22.092], [1.627, 8.725, 23.481], [4.214, 10.476, 22.382], [1.576, 4.105, 15.406], [9.461, 3.478, 22.382], [8.578, 6.805, 18.456], [5.626, 5.223, 21.899], [9.536, 5.656, 14.217], [7.389, 5.195, 17.84], [9.823, 1.786, 18.335], [8.027, 6.974, 23.907], [2.775, 10.476, 23.906], [3.098, 5.227, 22.093], [1.203, 7.03, 15.565], [0.334, 6.978, 23.853], [6.888, 7.467, 19.224], [5.585, 3.476, 23.857], [0.377, 8.724, 21.896], [2.775, 3.476, 23.909], [1.627, 5.226, 23.481], [8.026, 10.475, 23.905], [6.879, 8.725, 23.482], [4.199, 5.563, 17.999], [1.628, 1.724, 23.481], [6.651, 3.199, 13.999], [0.376, 5.227, 21.895], [1.792, 3.503, 19.689], [0.664, 5.133, 19.83], [1.47, 8.435, 18.026], [3.098, 1.727, 22.093], [8.349, 8.725, 22.092], [8.347, 5.227, 22.091], [0.152, 5.29, 16.255], [1.653, 5.516, 17.87], [9.284, 6.938, 16.577], [4.364, 7.111, 20.222], [8.026, 3.478, 23.909], [5.625, 1.718, 21.899], [0.09, 8.578, 16.413], [0.375, 1.717, 21.897], [5.508, 8.836, 19.728], [9.692, 10.48, 20.181], [6.878, 1.724, 23.483], [8.617, 0.208, 18.154], [8.557, 3.395, 18.202], [0.433, 8.754, 19.827], [5.513, 1.618, 19.598], [3.013, 7.041, 18.6], [4.212, 3.477, 22.385], [0.734, 1.762, 19.744], [2.775, 6.976, 23.907], [5.626, 8.724, 21.899], [9.831, 5.103, 18.319], [9.464, 10.477, 22.38], [6.878, 5.226, 23.483], [3.098, 8.726, 22.092], [0.335, 3.478, 23.851], [4.213, 6.978, 22.382], [5.585, 10.477, 23.855], [0.334, 10.476, 23.853], [6.832, 10.356, 19.12], [2.688, 10.344, 17.758], [9.78, 8.408, 14.281], [9.464, 6.977, 22.38], [1.721, 10.387, 19.631], [4.289, 9.157, 13.951], [7.221, 5.064, 15.367], [6.314, 8.747, 13.359], [4.472, 0.002, 20.332], [7.145, 10.222, 14.736], [4.406, 3.246, 20.004], [3.104, 3.577, 17.497], [9.337, 0.236, 13.973], [0.661, 6.773, 12.622], [8.574, 7.369, 12.151], [1.605, 4.582, 13.094], [9.455, 8.752, 18.309], [9.506, 10.297, 16.294], [0.151, 3.111, 11.968], [1.868, 9.76, 15.948], [1.848, 1.672, 17.839], [4.11, 8.782, 18.19], [2.33, 8.121, 13.883], [5.818, 5.136, 19.572], [5.807, 1.474, 15.74], [7.549, 1.714, 17.193]]}, "structure_after_r2SCAN": {"cell_angstrom": [10.5, 10.5, 29.0], "elements": "O O O O Si O O Si O O O Si O O Si O O Si O O O O O O O O O O Si O Si O Si O O Si O Si O O O O Si O Si O O Si O O Si Si Si O O Si O O O O O Si Si O Si Si O Si Si Si O O O O O O O O O O O Hf Hf O Hf Hf O O O O O O O O O O O O O Hf O Hf O Hf O O O Hf O O O O Hf O O O O O Hf O Hf O Hf Hf Hf Hf Hf Hf Hf Hf O O O Hf Hf O O Hf O O O Hf O Hf O O La Th O O O Th La O O Th O O O O O O Th La La O", "tags": "1011110101001111001100110100100110001000100101010101011100000001010010011121111122212121112221212222221212111222111122121121111121221222222211121111111111111111111111", "positions_angstrom": [[1.04, 2.072, 9.584], [8.316, 8.392, 5.27], [4.144, 3.193, 15.723], [2.59, 0.738, 11.677], [3.51, 2.01, 11.294], [6.758, 6.325, 10.245], [6.318, 6.711, 5.091], [6.043, 3.032, 12.351], [1.421, 1.264, 5.345], [6.653, 0.632, 9.79], [6.534, 1.057, 5.77], [5.37, 5.598, 5.783], [4.695, 9.46, 10.188], [4.445, 5.194, 9.451], [9.517, 6.959, 13.192], [2.827, 3.42, 11.553], [9.181, 1.003, 5.411], [1.27, 0.757, 8.642], [7.673, 10.469, 12.109], [9.232, 1.196, 10.411], [0.269, 9.429, 5.546], [5.67, 9.144, 5.578], [0.97, 6.724, 19.758], [3.332, 7.474, 8.956], [2.613, 5.385, 7.386], [5.59, 4.534, 11.817], [7.86, 4.992, 7.947], [8.038, 2.604, 7.128], [5.349, 5.689, 10.712], [3.978, 0.631, 5.546], [2.709, 4.539, 6.002], [9.307, 6.253, 9.788], [3.758, 8.148, 10.371], [3.137, 3.019, 6.299], [5.168, 0.045, 7.843], [8.206, 8.943, 8.17], [1.264, 10.025, 9.687], [0.126, 0.5, 5.928], [1.202, 4.577, 5.409], [2.591, 0.856, 7.715], [4.822, 1.938, 12.3], [9.595, 8.329, 7.591], [6.825, 8.054, 5.852], [4.586, 7.056, 11.277], [2.78, 1.459, 6.214], [4.175, 1.593, 9.833], [8.992, 4.563, 5.608], [8.146, 7.13, 10.452], [10.44, 6.802, 5.617], [7.254, 2.545, 11.4], [10.389, 5.257, 6.09], [1.621, 10.004, 11.294], [3.793, 6.082, 8.227], [0.587, 9.836, 12.483], [9.443, 3.665, 9.687], [7.704, 1.05, 10.928], [3.939, 5.173, 5.114], [8.042, 10.459, 7.604], [7.034, 8.044, 7.481], [0.086, 0.824, 7.541], [4.993, 6.322, 7.183], [9.786, 8.22, 5.976], [7.77, 4.099, 6.598], [8.105, 8.614, 9.754], [9.235, 4.966, 8.817], [5.127, 0.349, 9.409], [6.305, 4.276, 5.939], [5.329, 0.082, 6.22], [10.23, 2.5, 10.484], [7.97, 1.132, 6.493], [10.423, 5.112, 7.725], [2.532, 8.597, 11.331], [8.905, 6.719, 19.879], [9.002, 3.28, 19.883], [4.813, 6.738, 23.493], [2.871, 6.101, 13.559], [6.327, 2.769, 19.124], [8.567, 3.688, 15.918], [3.796, 0.965, 17.471], [6.355, 6.999, 14.185], [7.576, 1.486, 21.731], [0.856, 8.483, 23.119], [3.442, 10.234, 22.02], [1.042, 3.888, 15.162], [8.69, 3.236, 22.02], [7.898, 6.592, 18.122], [4.854, 4.981, 21.537], [9.239, 5.545, 13.956], [6.719, 4.966, 17.477], [9.151, 1.577, 18.021], [7.255, 6.732, 23.545], [2.003, 10.234, 23.544], [2.327, 4.984, 21.732], [0.752, 6.855, 15.395], [-0.437, 6.736, 23.491], [6.185, 7.224, 18.865], [4.813, 3.234, 23.495], [-0.394, 8.482, 21.534], [2.004, 3.234, 23.547], [0.855, 4.984, 23.119], [7.255, 10.233, 23.544], [6.108, 8.483, 23.121], [3.557, 5.335, 17.624], [0.856, 1.482, 23.12], [6.494, 3.01, 13.873], [-0.396, 4.984, 21.533], [1.083, 3.264, 19.428], [-0.029, 4.891, 19.502], [0.835, 8.256, 17.749], [2.327, 1.485, 21.731], [7.578, 8.483, 21.73], [7.575, 4.985, 21.729], [-0.438, 5.075, 15.965], [1.007, 5.224, 17.584], [8.683, 6.714, 16.245], [3.636, 6.868, 19.866], [7.254, 3.235, 23.547], [4.854, 1.476, 21.537], [-0.506, 8.339, 16.149], [-0.397, 1.475, 21.535], [4.815, 8.598, 19.372], [8.945, 10.242, 19.829], [6.106, 1.482, 23.121], [7.951, -0.006, 17.86], [7.885, 3.171, 17.88], [-0.266, 8.52, 19.496], [4.839, 1.39, 19.273], [2.331, 6.786, 18.245], [3.441, 3.235, 22.024], [0.053, 1.542, 19.422], [2.004, 6.734, 23.545], [4.855, 8.482, 21.537], [9.151, 4.913, 17.992], [8.692, 10.235, 22.018], [6.107, 4.984, 23.122], [2.327, 8.484, 21.73], [-0.436, 3.236, 23.489], [3.442, 6.736, 22.02], [4.814, 10.235, 23.493], [-0.437, 10.234, 23.491], [6.129, 10.121, 18.803], [2.091, 10.152, 17.544], [9.451, 8.345, 14.091], [8.692, 6.735, 22.018], [1.003, 10.166, 19.364], [4.082, 9.268, 13.953], [6.676, 4.998, 15.073], [6.068, 8.77, 13.152], [3.721, -0.238, 19.94], [6.856, 10.201, 14.544], [3.706, 3.01, 19.62], [2.481, 3.326, 17.132], [9.142, 0.32, 13.929], [0.475, 6.75, 12.513], [8.359, 7.314, 12.041], [1.437, 4.581, 13.006], [8.765, 8.507, 17.977], [9.078, 10.156, 16.113], [0.051, 2.938, 11.986], [1.379, 9.59, 15.688], [1.191, 1.444, 17.558], [3.466, 8.509, 17.819], [2.1, 8.116, 13.912], [5.133, 4.915, 19.226], [5.194, 1.237, 15.328], [6.891, 1.499, 16.909]]}, "run_times": ["melt and quench of 2 cells with the learned potential PET-MAD, 64 runs (166 atoms): 2,621 to 6,286 s each on 4 vCPUs (AMD EPYC, Intel Xeon).", "r²SCAN relaxation, 128 runs (166 atoms): 142 to 2,035 s each on 16 vCPUs (AMD EPYC, Intel Xeon).", "HSE06 single point, 4 runs (166 atoms): 445 to 639 s each on 16 vCPUs (AMD EPYC)."]}